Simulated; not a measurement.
{"formula": "CrAsTe", "space_group": "P2_13", "property": "band gap and magnetic moments under pressure", "method": {"name": "r²SCAN, from cells of slightly less and more volume with the shape and atoms relaxed, at 0 K", "program": "dft", "known_error": "In our tests of r²SCAN on nine mostly stiff crystals without moments, the gap's dE/d ln V was on average 1.0 eV from the measured one and its dE/dP 7 meV per GPa, though a soft crystal's error per GPa can be many times that, and those tests say nothing of a magnet's slopes."}, "notes": ["The slopes leave out spin–orbit coupling, which can change them.", "The remaining notes are on the crystal's structure and ground state.", "r²SCAN can choose the wrong magnetic order, or give one to a crystal that really has none."], "caution": "The crystal's structure or ground state is in some doubt; see the notes after the results.", "structure": {"cell": {"a": 6.39}, "sites": [["Cr", "4a", 0.2655, 0.2655, 0.2655], ["As", "4a", 0.8689, 0.8689, 0.8689], ["Te", "4a", 0.6325, 0.6325, 0.6325]], "relaxed_in": "r²SCAN", "starting_structure": "a calculated one from the Alexandria database"}, "values": {"gap_slope_with_pressure_meV_per_GPa": 30.6, "gap_slope_with_log_volume_eV": -2.35, "least_direct_gap_slope_with_log_volume_eV": -1.88, "log_moment_slope_with_log_volume": 0.56, "hydrostatic_bulk_modulus_GPa": 76.8}, "ground_state": {"method": "r²SCAN", "program": "dft", "energy_above_hull_meV_per_atom": 5, "band_gap_eV": 0.79, "band_gap_with_spin_orbit_eV": 0.75, "magnetic_order": "ferromagnetic"}, "notes_on_the_results": {"notes": ["With 2% less and more volume (steps of 0.02 in ln V), and the shape and atoms relaxed, in the same magnetic order, the pressure changes by +1.61 and −1.46 GPa, which is a bulk modulus of 76.8 GPa.", "The r²SCAN gap changes by +47 meV when squeezed and by −47 meV when stretched, so dE/d ln V is −2.35 eV and dE/dP is 30.6 meV per GPa.", "The least direct gap changes by +38 meV when squeezed and by −38 meV when stretched, so its dE/d ln V is −1.88 eV and its dE/dP is 24.4 meV per GPa.", "The integral of the spin density's size, which is 1.26 μB per atom, changes by −1.09% when squeezed and by +1.13% when stretched, so d ln m/d ln V is 0.56. The net moment doesn't change.", "The remaining notes are on the crystal's structure and ground state.", "Without a U, the gap in r²SCAN of a compound with moments on an open d shell can be several times too narrow."]}, "run_times": {"this_property": ["r²SCAN relaxation in a fixed cell, 3 runs (12 atoms, 128 k-points, spin-polarised): from 19 s to 20 s (both of those: 4 steps) on 16 vCPUs (AMD EPYC), summing to 59 s.", "r²SCAN single point with band energies, 3 runs (12 atoms, 128 k-points, bands at 35 k-points, spin-polarised): 13 to 16 s each on 16 vCPUs (AMD EPYC), summing to 42 s.", "Together these used 27 vCPU-minutes."]}}